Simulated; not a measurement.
{"formula": "MgVGe", "space_group": "P4/nmm", "property": "magnetocrystalline anisotropy and orbital moments", "method": {"name": "r²SCAN with spin–orbit coupling, in the projected form, by second variation, summed by tetrahedra", "program": "dft", "known_error": "On 20 ferromagnetic metals in our tests, given their measured structures and orders, it had the measured easy direction for 16 and the anisotropy constant within a factor of two for 10, but another order can reverse its sign. r²SCAN has no unique form for spins that can tilt. On 60 random magnets with small cells, in the DFT code but with smearing, older PAW data and coarser k-meshes, the spin–orbit part in its multicollinear form, which we trust less, differed from the projected form's by a median of 21%, and had the other sign for 6. In the projected form, second variation came within 10% of self-consistent runs for 56 of the 58 of those that had both."}, "notes": ["In the calculated order, spins are opposed in half of the V–V pairs at 2.75 Å and in all at 3.88 Å. The real crystal's pattern can be another.", "The anisotropy is for 0 K, and includes the dipolar energy. We haven't tested the orbital moments against measurements.", "The remaining notes are on the crystal's structure and ground state.", "r²SCAN can give a metal moments that are too large, or that the real one lacks, and can choose the wrong order."], "caution": "Some of these results are doubtful; see the notes after them.", "values": {"anisotropy_constant_MJ_per_m3": 0.0074, "anisotropy_energy_meV_per_magnetic_atom": 0.0023, "easy_axis": "c", "hard_axis": "[110]", "direction_is_clear_of_the_k_point_error": true, "orbital_moments_μB": {"spins along c": {"V": -0.012}, "spins along [1 −1 0]": {"V": -0.013}}}, "structure": {"origin_choice": 2, "cell": {"a": 3.884, "c": 6.761}, "sites": [["Mg", "2c", 0.25, 0.25, 0.3415], ["V", "2a", 0.75, 0.25, 0], ["Ge", "2c", 0.25, 0.25, 0.7495]], "relaxed_in": "r²SCAN", "starting_structure": "a calculated one from the Alexandria database"}, "ground_state": {"method": "r²SCAN", "program": "dft", "energy_above_hull_meV_per_atom": 62, "magnetic_order": "antiferromagnetic"}, "notes_on_the_results": {"notes": ["Spin–orbit coupling is added to the collinear state by second variation. In r²SCAN the spin moments within atomic spheres are V ±1.11 μB.", "The easiest direction is c. Spins along [1 −1 0] cost 0.0023 meV per magnetic atom more, and along [110], the hardest, 0.0449. The barrier between the first two is K = 0.0074 MJ/m³, to within about 0.0025 from the k-points and how they are summed. The order has less symmetry than the crystal, and these directions are for one of its domains.", "In meV per magnetic atom, the energy along [1 −1 0] less that along c is made of +0.0099 from spin–orbit coupling in second variation with smearing, +0.0006 from removing the smearing and −0.0081 from the dipolar fields between the atoms (without a sample's shape). Half the change in each element's spin–orbit energy is Mg +0.0001, V −0.0219, Ge +0.0312. That splits what two elements cause together equally between them, and would add up to the first part if second order were exact.", "Orbital moments are means over a site's atoms, projected on orthogonalised (Löwdin) atomic orbitals, in second variation, and positive where parallel to the atom's spin.", "The elements' parts nearly cancel, so second variation may be far off a self-consistent result.", "The dipolar part is summed over the spin density of the run without spin–orbit coupling. It leaves out each atom's field on itself, taking an atom to be all the points that lie nearest to it. With touching spheres as the atoms, it would be −0.0079 meV per magnetic atom, in place of −0.0081.", "In its projected form, r²SCAN sees the spin density only along the direction that is being tested, so a tilt of the spins away from that direction has no exchange field.", "The finest k-mesh has 1,728 points. The directions' energies are summed on it by tetrahedra, which have no smearing but converge more slowly with the k-mesh. The density, the spin and orbital moments and the elements' shares have a Gaussian smearing of 0.1 eV. The PAW data and the cutoff, of 429 eV, are the defaults of the DFT code."]}, "run_times": {"this_property": ["r²SCAN single point (12 atoms, 216 k-points, spin-polarised): 36 s on 4 vCPUs (Intel Xeon).", "NumPy and SciPy, dipolar sum over the spin density: 8 s on 4 vCPUs (Intel Xeon).", "r²SCAN single point with force-theorem magnetic anisotropy, continued from the converged state (12 atoms, 216 k-points, 1,728-point k-mesh for the non-self-consistent bands, spin-polarised): 5.8 min on 4 vCPUs (Intel Xeon).", "Together these used 26 vCPU-minutes."]}}